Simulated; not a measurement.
{"formula": "YTiIr2Ga", "space_group": "I-4m2", "property": "Bader charges", "method": {"name": "r²SCAN, with Bader's analysis of the density", "program": "our DFT code", "known_error": "In our tests on over 100 crystals, our DFT code's and VASP's mean charges of an element differed by 0.01 e in the median, and by about 0.3 e at most, in perchlorates, where our DFT code's match a calculation with all the electrons."}, "notes": ["A Bader charge is not an oxidation state: in a salt it's usually smaller, and in an alloy it also counts how the atoms share the space.", "Our own script averages the atoms' charges, and gives any maximum of the density on a bond between two like atoms of a non-metal or metalloid to those atoms.", "Electrons between the atoms, as in an electride, count as an atom's unless the density has a maximum there.", "The values leave out spin–orbit coupling."], "values": {"mean_charges_e": {"Y": 1.81, "Ti": 1.44, "Ir": -1.77, "Ga": 0.28}, "mean_basin_volumes_Å3": {"Y": 15.0, "Ti": 10.2, "Ir": 26.1, "Ga": 14.4}}, "structure": {"cell": {"a": 3.978, "c": 11.594}, "sites": [["Y", "2a", 0, 0, 0], ["Ti", "2c", 0, 0.5, 0.25], ["Ir", "4e", 0, 0, 0.3878], ["Ga", "2d", 0, 0.5, 0.75]], "relaxed_in": "r²SCAN", "starting_structure": "a calculated one from the Alexandria database"}, "ground_state": {"method": "r²SCAN", "program": "our DFT code", "energy_above_hull_meV_per_atom": 58, "magnetic_order": "none"}, "run_times": {"this_property": ["Our DFT code, r²SCAN single point with Bader charges (5 atoms, 972 k-points): 22 s on 4 vCPUs (Intel Xeon)."]}}